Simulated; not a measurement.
{"formula": "In6ReO12", "space_group": "R-3", "property": "lattice thermal conductivity", "of": {"temperature_K": 600}, "method": {"name": "the phonons' Boltzmann equation with three-phonon, four-phonon and isotope scattering but none by spins, and wave-like tunnelling between branches, on forces from r²SCAN", "program": "The DFT code, phono3py 4.13 and FourPhonon 1.3, with our own scripts for the force constants", "known_error": "In our tests near 300 K, some in PBEsol, crystals that were too anharmonic for this method or had imaginary modes came out at 0.3 to 4 times the measured value."}, "notes": ["The crystal is taken as perfectly ordered, and any mixing of its elements on one kind of site, as in a solid solution, would usually lower the conductivity, and greatly if their masses differ widely.", "The forces are those of the antiferromagnetic state that was calculated, at 0 K. Heat that the spins carry is left out, and so is their scattering of phonons. That scattering would lower the lattice's part, above all where the spins are disordered. In our test at 300 K, MnF₂, MnO and MnTe, and NiO and Fe₂O₃ with a U, came out at 0.7 to 1.4 times their measured conductivities, but Cr₂O₃ at 3.4 times.", "An element's sites are numbered in the order in which the structure lists them.", "Wavevectors q are in the reciprocal axes of the conventional cell. After ≡ comes the shortest equivalent one.", "The values leave out spin–orbit coupling.", "The remaining notes are on the crystal's structure and ground state.", "The magnetic orders were compared without spin–orbit coupling, which is strong on Re, and can change which is lowest.", "r²SCAN can choose the wrong magnetic order, or give one to a crystal that really has none."], "caution": "Some of these results are doubtful; see the notes after them.", "structure": {"cell": {"a": 9.528, "c": 8.928}, "sites": [["In", "18f", 0.0329, 0.2482, 0.645], ["Re", "3a", 0, 0, 0], ["O", "18f", 0.0155, 0.177, 0.8838], ["O", "18f", 0.0198, 0.2185, 0.3943]], "relaxed_in": "r²SCAN", "starting_structure": "a calculated one from the Materials Project"}, "values": {"conductivity_W_per_m_K": null}, "ground_state": {"method": "r²SCAN", "program": "dft", "energy_above_hull_meV_per_atom": 43, "magnetic_order": "antiferromagnetic"}, "notes_on_the_results": {"notes": ["The conductivity isn't settled, since at 600 K the calculated widths of its phonons are on average 12.7% of their frequencies, and we trust this perturbation theory only up to 8%. The fitted force constants give no imaginary phonon.", "The solution itself came to 1.57 W/(m K), as a mean over directions. That and the figures below may be far off, and count as no values. In our tests, crystals that were too anharmonic mostly came out at 0.4 to 0.9 times their measured conductivities, but CuI at 4 times. The force constants were fitted to the forces in 38 randomly displaced supercells, with Born charges found by perturbation theory with PBEsol+U, on the crystal as relaxed in that, with a U of 2.5 eV on Re.", "By direction, the solution came to 1.43 W/(m K) in the plane of a and b, and 1.84 along c.", "The heat capacity is 3.15 MJ/(m³ K). In displacements as large as classical thermal motion's, the cubic forces are 23% of the harmonic ones. The strongest bonds set that figure, which says little of a loosely held atom. Over all the modes, most of which carry little heat, the phonons' widths are on average 12.7% of their frequencies. Four-phonon collisions make 13% of the scattering of those that carry the heat.", "Half of the heat is carried by phonons below 60 cm⁻¹, and nine tenths below 394, in a spectrum that reaches 775. Half is carried by free paths of over 4.7 nm, in modes that hold 0.48% of the heat capacity. Half is carried by phonons that are faster than 2.6 km/s, and half by those that live longer than 1.7 ps. These medians follow whichever modes still carry the heat, so more scattering can raise them.", "By frequency, in steps of 100 cm⁻¹ from zero, the shares of the heat are 69, 13, 4, 5, 3 and 3%, with 3% above 600. By branch, counted from the lowest at each wavevector, the first 6 carry 15, 27, 22, 2, 2 and 1%, and the other 51 together 31%.", "These are the 8 modes with the largest shares of the heat on this mesh of 375 wavevectors, each with its number of equivalent wavevectors, its frequency, speed and lifetime, and their joint share: branch 2 at q = (1/5, 0, 0), ×6, 26 cm⁻¹, 3.1 km/s, 7.9 ps, 6.5%; branch 3 at q = (1/5, 0, 0), ×6, 45 cm⁻¹, 5.2 km/s, 2.9 ps, 6.5%; branch 3 at q = (0, 0, 1/5), ×2, 44 cm⁻¹, 5.9 km/s, 5.7 ps, 5.6%; branch 3 at q = (1/5, 0, 1/5), ×6, 62 cm⁻¹, 5.1 km/s, 2.5 ps, 4.6%; branch 2 at q = (0, 0, 1/5), ×2, 24 cm⁻¹, 3.1 km/s, 14 ps, 3.9%; branch 1 at q = (0, 0, 1/5), ×2, 24 cm⁻¹, 3.1 km/s, 14 ps, 3.9%; branch 3 at q = (0, 1/5, 1/5), ×6, 65 cm⁻¹, 5.2 km/s, 1.7 ps, 3.4%; branch 2 at q = (0, 1/5, 1/5), ×6, 31 cm⁻¹, 2.8 km/s, 4.2 ps, 2.4%. The modes nearest Γ also stand for the longer waves that the mesh misses, so their shares, and those of the lowest frequencies, depend on the mesh.", "It would be 6% higher without four-phonon scattering, the same with one isotope of each element, and the same by relaxation times, which treat every collision as resisting the flow. Tunnelling between modes gives 61% of it, or 0.95 W/(m K), which is left out of the shares of the heat above. Our own correction for the longest sound waves, which phono3py's mesh samples poorly, gives 7% of the conductivity. In grains of 100 nm, whose walls scatter every phonon, it is 1.50 W/(m K), or 96% as much. That includes 0.95 W/(m K) of tunnelling, which was calculated again with the walls' scattering added to the modes' widths. Of the heat in those grains, tunnelling aside, half is carried below 62 cm⁻¹ and nine tenths below 418, and the lowest three branches carry 60%. With tunnelling, the conductivity within such a grain is 1.39 W/(m K) along a, 1.39 along b and 1.72 along c. Tunnelling isn't calculated again for the mean values without four-phonon scattering and with one isotope of each element, but is held at 0.95 W/(m K).", "By the fitted force constants, the lowest optical mode at Γ is 94 cm⁻¹, with 89% of its kinetic energy on In and 11% on O; and the lowest mode of the waves that double the cell, at q = (0, 1/2, 1) ≡ (1/2, 1/2, 0), is 40 cm⁻¹, moving the atoms mostly perpendicular to c, with 77% of its kinetic energy on In and 23% on O (15% on O1). A mode can be low because its atoms are heavy, so these shares needn't show which atom is held most loosely.", "At 600 K its phonons are strongly damped. Heat then also shifts their frequencies, which is left out, and can change the value by a third or more.", "A separate calculation of its harmonic spectrum, by frozen waves, found no imaginary mode at its own wavevectors.", "The remaining notes are on the crystal's structure and ground state.", "Without a U, the gap in r²SCAN of a compound with moments on an open d shell can be several times too narrow."]}, "run_times": {"this_property": ["Drawing of randomly displaced supercells: 2 s on 4 vCPUs (AMD EPYC).", "r²SCAN single point, 42 runs (spin-polarised): from 1.9 min (114 atoms, 12 k-points) to 14 min (190 atoms, 3×3×3 k-mesh) on 16 vCPUs (AMD EPYC), summing to 3.3 h.", "PBEsol+U single point, 2 runs (38 atoms, 3×3×3 k-mesh, spin-polarised): 14 to 19 s each on 4 vCPUs (AMD EPYC).", "PBEsol+U single point, 2 runs (38 atoms, spin-polarised): 14 s (80 k-points) and 19 s (128 k-points) on 16 vCPUs (AMD EPYC).", "PBEsol+U search for the lowest filling of the orbitals (38 atoms, 9 k-points, spin-polarised, light settings): 2.2 min on 4 vCPUs (AMD EPYC).", "PBEsol+U relaxation (38 atoms, 50 k-points, spin-polarised, 4 steps): 20 s on 16 vCPUs (AMD EPYC).", "PBEsol+U single point with band energies, 2 runs (38 atoms, 80 k-points, spin-polarised): 16 s (bands at 3 k-points) and 61 s (bands at 70 k-points) on 16 vCPUs (AMD EPYC).", "PBEsol+U DFPT permittivity and Born charges with their ground state (38 atoms, 80 k-points, 324-point k-mesh for the density and further k-points of its own for the field's response, spin-polarised): 5.6 min on 32 vCPUs (Intel Xeon).", "phono3py and FourPhonon, phonon Boltzmann transport with three-phonon scattering and randomly sampled four-phonon processes, after a fit of force constants to given forces (19 atoms, 375 three-phonon q-points): 3.2 min on 16 vCPUs (AMD EPYC).", "Together these used 57 vCPU-hours."]}}